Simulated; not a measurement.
{"formula": "AlN", "space_group": "P6_3mc", "property": "point defect", "of": {"defect": "interstitial H"}, "method": {"name": "r²SCAN supercell at one k-point, searched from several starting structures in PBEsol, corrected for its size, and set against HSE06's band edges, with the energies of the states that are stable or nearly so from a larger supercell of 156 atoms", "program": "VASP 6.6.1, with our DFT code for the band edges and the permittivity, and pydefect 0.10.1 for the correction", "known_error": "Hydrogen's levels were 0.07 eV from measured ones on average in eight semiconductors, though in wide gaps it came out deep where a shallow state is also seen; formation energies were 0.5 eV off for Schottky and Frenkel pairs, nearly all in halides, and a like calculation of neutral oxygen vacancies was 0.8 eV off; those tests had no larger supercell."}, "notes": ["Charges from +1 to −1 were calculated, in a supercell of 64 atoms whose images lie 9.6 Å apart. There, at one mean-value k-point, away from Γ, VASP relaxed eleven defect structures with PBEsol, and then, with r²SCAN, the best at each charge that the defect held. A relaxation stops, often at its first step in the second functional, once it is predicted to gain under 4 meV more in the first or 8 meV in the second, and that gain is counted. One that runs out of steps may have up to 50 meV left. The size correction (after Kumagai and Oba) uses a static permittivity of 7.7 to 9.1 by axis.", "The remaining notes are on the crystal's structure and ground state.", "The gap in r²SCAN is typically 20 to 30% too narrow, by our tests."], "caution": "Some of these results are doubtful; see the notes after them.", "structure": {"cell": {"a": 3.107, "c": 4.979}, "sites": [["Al", "2b", "1/3", "2/3", 0], ["N", "2b", "1/3", "2/3", 0.3816]], "relaxed_in": "r²SCAN", "starting_structure": "a measured one from the Crystallography Open Database"}, "values": {"host_band_gap_eV": 5.6, "stable_charges": [1, -1], "transition_levels": [{"charges": "+1/-1", "above_valence_band_eV": 3.2, "below_conduction_band_eV": 2.4}], "formation_energy_with_fermi_level_at_valence_band_top_eV": {"+1": -0.18, "0": 3.68, "-1": 6.21}, "formation_energy_with_fermi_level_in_mid_gap_eV": 2.62, "growth_for_these_energies": {"favours_the_defect": "most", "chemical_potentials_from_elements_at_0_K_eV": {"H": -0.71}, "in_equilibrium_with": ["H₂ gas at 1000 K and 1 bar"]}}, "ground_state": {"method": "r²SCAN", "program": "our DFT code", "energy_above_hull_meV_per_atom": 0, "magnetic_order": "none"}, "notes_on_the_results": {"notes": ["Aligned by the mean electrostatic potential, HSE06's valence-band top lies 0.67 eV below r²SCAN's, and its conduction-band bottom 0.02 eV above r²SCAN's, whose gap is 4.91 eV with the supercell's settings. Unless it is said below, a deep level stays put while those edges move, so its depth changes by that edge's shift.", "With r²SCAN, VASP also relaxed the states that are stable or nearly so in a larger supercell, of 156 atoms whose images lie 12.3 Å apart, and corrected them likewise. That changed their energies by −0.01 eV at +1, 0.00 eV at 0 and −0.01 eV at −1. The results include those changes, while the structures and any other state's energy are the first cell's. Counting from the valence-band top, the first cell alone gave (+1/−1) at 3.20 eV.", "The level (+1/−1) takes more than one electron at once (negative U), and there the charge 0 lies 0.67 eV higher.", "At a charge of +1, it has 1 N at 1.04 Å. At a charge of −1, it has 3 Al at 1.76 Å.", "H₂ is taken as no richer than at 1000 K and 1 bar, and all else is at 0 K. With the Fermi level less than 0.18 eV above the valence-band top its energy is below zero, so it would form until it had pushed the Fermi level back.", "Only the nearest neighbours are listed, so longer bonds may be left out. HSE06 often makes so wide a gap too narrow, by a few tenths of an eV or, in the widest, by over 2 eV, so levels may lie further from one edge or both than is given, and one just inside the true gap may be missed. The edges' error also passes into the formation energies of charged states, and of those with a shallow or localised carrier.", "The remaining notes are on the crystal's structure and ground state.", "Only estimates put some other structures of this formula higher, so one may still be lower. They rest partly on a stored DFT result in our DFT code's r²SCAN, and partly on structures that a learned potential relaxed, and DFT didn't."]}, "run_times": {"this_property": ["Our DFT code, r²SCAN single point (4 atoms, 320 k-points): 4 s on 4 vCPUs (AMD EPYC).", "Our DFT code, HSE06 single point (4 atoms, 144 k-points): 3 s on 16 vCPUs (AMD EPYC).", "Our DFT code, r²SCAN single point with band energies (4 atoms, 600 k-points, bands at 4 k-points): 4 s on 4 vCPUs (AMD EPYC).", "Our DFT code, r²SCAN DFPT Γ-point phonons, permittivity and Born charges with their ground state (4 atoms, 320 k-points, 320-point k-mesh for the density and further k-points of its own for the field's response): 8 s on 4 vCPUs (Intel Xeon).", "pydefect, finite-size charge corrections, 13 runs: 2 to 3 s each on 4 vCPUs (Intel Xeon), summing to 27 s.", "Its runs, timed or not, include those on the perfect crystal, and any on an element, but not those behind its hull of competing phases."]}}